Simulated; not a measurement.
{"property": "capture of carriers at a defect's level", "host": "4H-SiC", "formula": "SiC", "space_group": "P6_3mc", "defect": "Ga on a site of Si next to Ti on a site of Si", "symbol": "Ga_Si–Ti_Si", "level": "(0/-1)", "lies_on": "the hexagonal site of Si and the quasi-cubic site of Si", "series": ["Capture at the levels of Ga_Si–Ti_Si in 4H-SiC", "Capture at the (0/-1) level of Ga_Si in 4H-SiC, alone and with a neighbouring defect", "Capture at the (0/-1) level of Ti_Si in 4H-SiC, alone and with a neighbouring defect"], "method": "Every value is calculated by DFT, and not measured, in our plane-wave PAW DFT code. Each is under its method's name: the screened hybrid HSE06; DD-r²SCAN, which is r²SCAN with a share of 1/ε∞ = 0.151 of unscreened exact exchange; the middle-range hybrid HISS; or plain r²SCAN, whose gap is too narrow. The cell has 160 sites, on r²SCAN's lattice, with a shifted 2×2×2 k-mesh and smooth cutoffs centred on 390 eV (HSE06, DD-r²SCAN, HISS and r²SCAN). Each charge's start came from a search of many sites, shapes and spins in r²SCAN and HSE06, on an earlier build. HSE06 relaxed those starts. To find two states that a downhill path joins, one charge's structure is then given the other charge and relaxed. Each method relaxed both states at those spins, and followed each along the line through the minima, with closed shells kept unpolarised. Lower electronic states were searched for at both minima's structures, and not at the other points. The points take a looser SCF tolerance than the default, which moved a test's energy by under 0.2 meV. Where the carrier leaves its orbital on the defect, the difference of the two curves is extended as a straight line. Levels have Kumagai and Oba's correction (Phys. Rev. B 89, 195205), and count from that method's own band edges. The ions beyond the cell are added, as a second vibration that a point charge displaces, to the relaxation energies, Huang–Rhys factors, light, barriers and cross-sections. Cross-sections follow Alkauskas, Yan and Van de Walle (Phys. Rev. B 90, 075202), on each method's anharmonic curves. All take HSE06's electron–phonon coupling with the bands within 26 meV of the edge, uncorrected for the cell's charge, and a point charge's Sommerfeld factor at HSE06's harmonic mean mass. That analysis is by our own code. There is no spin–orbit coupling, dispersion term, vibrational entropy or narrowing of the gap by vibrations.", "lab_check": {"result": "This kind missed most of the marks that were set before it was compared with measurements. Only its levels passed. The figures are HSE06's, mostly for Si, Ge and GaN, and no gate oxide or silicon nitride was checked.", "levels": "Passed in HSE06 and DD-r²SCAN, and missed in the other two. 55 of 57 were found, and missed by 0.13 eV on average (10% of the gap), and by up to 0.67. DD-r²SCAN's missed by 0.13, HISS's by 0.18 and r²SCAN's by 0.28. Differences within a host missed by 0.14 eV, which is 90% of their mean size, though those over 0.2 eV had the right sign in 93% of pairs. The only three in oxides (Ga₂O₃ and ZnO) were all about 0.4 eV too shallow (34 to 71% of their depth). HSE06's gaps of GaN and AlN are 8% too narrow, and the other hybrids' 5 to 16% too wide. Oxides' gaps may be further off.", "relaxation_energies": "Missed. 20 were too large by 0.17 eV on average (53% of the measured mean), as an offset and not a factor, and the other hybrids' were larger still. In GaN about 0.07 eV of that comes from how the measured ones are defined. Changes within a host were good to 28%, and those over 0.1 eV had the right sign in 96% of pairs. Ten phonon energies were 37% too low, largely as they leave out the ions beyond the cell.", "light": "Missed. All 16 energies were too low, by 0.45 eV on average (17%; DD-r²SCAN's missed by 12% and HISS's by 11%) and by up to 1.3 in ZnO, though changes over 0.2 eV within a host all had the right sign. Ten widths in GaN were within 11% on average, but their order was unreliable.", "cross_sections": "Missed badly. 30 of 44 got a value. The 16 that release under three times their relaxation energy were off by a median factor of 10, and by up to 10⁵. The other 14 were off by a median factor of about 6,000, and by up to 10¹⁰ or more, nearly all too low, as were all 7 at attractive centres.", "barriers": "Missed. The cross-sections' own had a value for only 11, which missed by 0.02 eV on average, or as much as their size. Of the 16 classical barriers on the curves, 8 were under 0.1 eV, and the rest were 0.12 to 2.3 eV. So a high barrier or a small cross-section here doesn't show that the real capture is slow."}, "known_error": "A random sample, of 69 levels of 25 defects, was repeated in HSE06 in a cell about twice as large, at one k-point. In gaps over 2 eV the levels moved by 0.3% of the gap on average, the relaxation energies by 1.5% of their mean and the barriers by 5% of theirs. In narrower gaps those were 1.3%, 7% and 27%, the last mostly in a few cases. Cross-sections typically moved under twofold, but at worst by over 10⁵ (in Ge). By the later, fuller set of those repeats, about one in nine distances between the minima, and one in seven Huang–Rhys factors, moved by 10% or more. Searching 26 crossings in all coordinates changed their barriers by about 20% of their mean, and lowered 5 by over 0.1 eV. In a small cell, VASP's HSE06 repeated 172 sums of the two relaxation energies to 0.3% of their mean in the wider gaps, and to 0.5% in the narrower. In one more it ended in another electronic state, and was 55% higher. A barrier that rests on an extended curve is rough. Searching 61 defects again, with three times the random moves, found a lower state at 7 of their 183 stable charges (4%).", "definitions": "Q is the mass-weighted distance along the straight line from the higher charge's minimum (x = 0) to the lower's (x = 1). A charge's relaxation energy is its energy at the other's structure above its own minimum. Its phonon energy is from the cell's curvature along Q about that minimum, and its Huang–Rhys factor counts the phonons in its relaxation. A barrier on the curves is the least classical energy at which the two states meet, with the carrier at its band's edge. Tunnelling or a crossing off the line can make a real activation energy far lower, and a repulsive centre's field adds to it. Marcus's is (released − λ)²/4λ, for the mean relaxation energy λ, where the two are within twofold. A capture is inverted if it releases more than the final charge's relaxation energy. Light's energies are vertical ones, between the level and that band's edge. They're given where they lie in the gap and both charges keep the carrier on the defect, and don't show that it glows. A width is at half height, for a Gaussian. It takes one vibration along the line for all those in the cell, and so is narrower than they would give wherever soft and stiff ones both take part. A cross-section is for direct capture by many phonons alone, into one final structure, and is the coefficient over √(3kT/m), with the density-of-states mass. It leaves out capture through excited or hydrogen-like states, other vibrations, Auger capture and light, so a real one can be far larger. The carrier is taken to be in its band, though many oxides trap holes by themselves. A host's atom between the sites, with an empty site beside it, has sometimes just swung aside by about 1 Å, with its bonds whole. A small v is a vacancy.", "band_gap_eV": {"HSE06": 3.14, "DD-r²SCAN": 3.5, "HISS": 3.68, "r²SCAN": 2.61}, "level_above_valence_band_eV": {"HSE06": 0.16, "DD-r²SCAN": 0.3, "HISS": 0.32}, "distance_between_the_minima_u½Å": {"HSE06": 0.74, "DD-r²SCAN": 0.81, "HISS": 1.22}, "longest_move_of_an_atom_Å": {"HSE06": 0.06, "DD-r²SCAN": 0.07, "HISS": 0.12}, "part_of_each_relaxation_energy_from_ions_beyond_the_cell_eV": 0.09, "states": [{"charge": 0, "net_spin_μB": 1, "structure_in_HSE06": "One Ga lies on a 4-fold site of Si, with 4 C at 1.98 to 2.11 Å. One Ti lies on a 4-fold site of Si, with 4 C at 1.97 to 2.00 Å. Those two atoms are 3.13 Å apart.", "relaxation_is_a_rough_one_from_an_extended_curve_in": "HSE06, DD-r²SCAN and HISS", "relaxation_energy_eV": {"HSE06": 0.17, "DD-r²SCAN": 0.2, "HISS": 0.36}, "phonon_energy_meV": {"HSE06": 40, "DD-r²SCAN": 40, "HISS": 41}, "Huang_Rhys_factor": {"HSE06": 2.9, "DD-r²SCAN": 3.4, "HISS": 7.3}}, {"charge": -1, "net_spin_μB": 0, "structure_in_HSE06": "One Ga lies on a 4-fold site of Si, with 4 C at 2.00 to 2.01 Å. One Ti lies on a 4-fold site of Si, with 4 C at 1.96 to 2.01 Å. Those two atoms are 3.12 Å apart.", "relaxation_energy_eV": {"HSE06": 0.29, "DD-r²SCAN": 0.33, "HISS": 0.56}, "phonon_energy_meV": {"HSE06": 58, "DD-r²SCAN": 58, "HISS": 55}, "Huang_Rhys_factor": {"HSE06": 4.3, "DD-r²SCAN": 5.0, "HISS": 9.3}}], "electron_capture": {"reaction": "Ga_Si–Ti_Si(0) + e⁻ → Ga_Si–Ti_Si(-1)", "centre": "neutral", "energy_released_eV": {"HSE06": 2.98, "DD-r²SCAN": 3.21, "HISS": 3.36}, "barrier_on_the_curves_eV": {"HSE06": "over 2.5", "DD-r²SCAN": "over 2.5", "HISS": "over 2.5"}, "Marcus's_barrier_eV": {"HSE06": "over 2.5", "DD-r²SCAN": "over 2.5", "HISS": "over 2.5"}, "emitted_light_eV": {"HSE06": 2.69, "DD-r²SCAN": 2.87, "HISS": 2.8}, "its_width_at_0_K_eV": {"HSE06": 0.38, "DD-r²SCAN": 0.4, "HISS": 0.46}, "doubts_on_the_cross_section": "In HSE06 the capture releases over three times its relaxation energy, where one vibration gives far too little, and other routes usually take over.", "direct_multiphonon_cross_section_at_300_K_cm²": {"HSE06": "under 1e-24", "DD-r²SCAN": "under 1e-24", "HISS": "under 1e-24"}, "in_HSE06": {"coupling_eV_per_u½Å": 0.013, "coupling_taken_at": "Ga_Si–Ti_Si(0)", "Sommerfeld_factor_at_300_K": 1.0}}, "hole_capture": {"reaction": "Ga_Si–Ti_Si(-1) + h⁺ → Ga_Si–Ti_Si(0)", "centre": "attractive", "energy_released_eV": {"HSE06": 0.16, "DD-r²SCAN": 0.3, "HISS": 0.32}, "barrier_rests_on_an_extended_curve_in": "HSE06, DD-r²SCAN and HISS", "barrier_on_the_curves_eV": {"HSE06": 0.0, "DD-r²SCAN": 0.02, "HISS": 0.0}, "Marcus's_barrier_eV": {"HSE06": 0.01, "DD-r²SCAN": 0.0, "HISS": 0.01}, "absorbed_light_that_frees_the_carrier_eV": {"HSE06": 0.45, "DD-r²SCAN": 0.63, "HISS": 0.88}, "doubts_on_the_cross_section": "A value over 2.6e-14 cm² passes what s-wave scattering allows at 300 K, so it only shows that the capture is very fast.", "direct_multiphonon_cross_section_at_300_K_cm²": {"HSE06": 1.9e-12, "DD-r²SCAN": 1.7e-12, "HISS": 4e-12}, "its_range_among_the_hybrids_in_decades": 0.4, "in_HSE06": {"coupling_eV_per_u½Å": 0.21, "coupling_taken_at": "Ga_Si–Ti_Si(0)", "Sommerfeld_factor_at_300_K": 13.0, "coefficient_at_300_K_cm³_per_s": 1.8e-05, "cross_section_cm²": {"150 K": 3.9e-12, "450 K": 1.2e-12}, "its_activation_energy_near_300_K_eV": -0.03}}, "agreement_between_methods": {"the_level_lies": {"in the gap's lower half": "HSE06, DD-r²SCAN and HISS"}, "the_lower_barrier_on_the_curves_is": {"the hole's": "HSE06, DD-r²SCAN and HISS"}, "the_electron's_capture_is": {"inverted": "HSE06, DD-r²SCAN and HISS"}, "the_hole's_capture_is": {"not inverted": "HSE06 and HISS", "inverted": "DD-r²SCAN"}, "range_of_λ_among_the_hybrids_as_percent_of_its_mean": 70}, "atoms_in_HSE06": {"orbital_that_takes_the_carrier": "By Löwdin's projections at x = 0.5 and one k-point, which can make like atoms differ, it has 22% on C7 (mostly p), 8% on C3 (mostly p), 6% on C10 (mostly p) and 6% on Ga1 (mostly p), and 18% on the half of the atoms that is furthest from the defect.", "bonds_and_near_distances_that_change_most_Å_from_0_to_-1": ["C7–Ga1 2.107 → 1.995", "C1–Ga1 1.978 → 2.010", "Si1–C3 1.873 → 1.844", "C2–Ga1 1.981 → 2.007", "Si3–C7 1.868 → 1.845", "Si2–C7 1.867 → 1.849"], "columns": "atom | place at x = 0, in Å from the defect's middle | move to x = 1, in Å | moments at x = 0 and 1, in μB | Bader charges likewise", "nearest_atoms": ["Ga1 | 0.77 0.42 1.30 | 0.01 0.06 -0.02 | 0.07 0.00 | 1.30 1.32", "Ti1 | -0.77 -0.42 -1.30 | 0.01 0.00 0.02 | 0.00 0.00 | 1.89 1.88", "C1 | -0.89 -0.47 0.67 | 0.00 -0.01 0.00 | 0.03 0.00 | -2.34 -2.37", "C2 | 0.76 0.48 3.28 | 0.00 -0.01 0.01 | 0.04 0.00 | -2.59 -2.65", "C3 | 2.41 -0.45 0.60 | -0.01 -0.02 0.01 | 0.06 0.00 | -2.58 -2.66", "C4 | 0.89 -1.37 -1.90 | 0.00 0.00 0.00 | 0.00 0.00 | -2.65 -2.65", "C5 | -2.42 -1.37 -1.90 | 0.00 0.00 0.00 | 0.00 0.00 | -2.64 -2.65", "C6 | -0.77 1.49 -1.91 | 0.00 0.00 0.00 | 0.00 0.00 | -2.65 -2.65", "C7 | 0.78 2.40 0.59 | -0.01 -0.05 0.02 | 0.26 0.00 | -2.42 -2.66", "Si1 | 2.31 -2.19 1.28 | 0.01 0.00 -0.01 | 0.02 0.00 | 2.85 2.86", "Si2 | 0.79 2.28 -1.27 | 0.00 0.01 0.04 | 0.02 0.00 | 2.88 2.88", "Si3 | -0.79 3.13 1.29 | 0.03 0.01 -0.02 | 0.03 0.00 | 2.85 2.86", "C8 | 3.86 -3.09 0.65 | 0.00 -0.01 0.00 | 0.03 0.00 | -2.83 -2.87", "C9 | 5.41 -0.42 0.65 | 0.00 0.00 0.00 | 0.01 0.00 | -2.86 -2.87", "C10 | -0.77 4.92 0.65 | -0.01 0.00 0.00 | 0.06 0.00 | -2.80 -2.87"]}, "curves_in_HSE06": {"columns": "x | Q in u½Å | the cell's energy in eV above its own minimum, of Ga_Si–Ti_Si(0) | of Ga_Si–Ti_Si(-1). Brackets mark a point that the curve leaves out, as one charge's electrons are changing their state there or before it, and a dash one that wasn't obtained.", "points": ["-4.40 | -3.24 | 2.594 | 4.975", "-3.25 | -2.40 | 1.400 | 3.223", "-2.18 | -1.61 | 0.612 | 1.881", "-1.20 | -0.88 | 0.176 | 0.937", "0.00 | 0.00 | 0.000 | 0.206", "0.25 | 0.18 | 0.006 | 0.117", "0.50 | 0.37 | 0.023 | 0.053", "0.75 | 0.55 | 0.047 | 0.013", "1.00 | 0.74 | (0.068) | 0.000", "1.81 | 1.34 | (0.237) | 0.150", "2.61 | 1.92 | – | 0.621", "3.36 | 2.48 | – | 1.426", "4.11 | 3.03 | – | 2.634"]}, "host_crystal": {"primitive_cell_Å": ["3.0779 0.0000 0.0000", "-1.5390 2.6655 0.0000", "0.0000 0.0000 10.0772"], "supercell_matrix": [[0, 4, 0], [2, -1, -1], [-5, -2, 0]], "nearest_image_Å": 12.3, "means_over_directions_in_r²SCAN": {"optical_permittivity": 6.64, "static_permittivity": 10.0, "mean_longitudinal_optical_phonon_meV": 121}, "masses_of_one_band_and_valley_in_HSE06": {"electron": {"density_of_states": 0.35, "harmonic_mean": 0.34}, "hole": {"density_of_states": 1.6, "harmonic_mean": 0.68}}}, "notes_on_the_results": {"notes_with_values_in_HSE06_unless_they_name_another_method": ["In r²SCAN a carrier spread over the cell on relaxing, so there are no values."]}, "run_times": ["HSE06 relaxation and search for lower electronic states in our DFT code, 3 runs (160 atoms): 21 to 32 s each on one H100.", "HSE06 in our DFT code: both charges' relaxations, the points of both curves, and the searches for lower electronic states (160 atoms): 183 s on one H100.", "HSE06 relaxation of the perfect supercell, and band edges in the primitive cell, in our DFT code (160 atoms): 12 s on one H200.", "HSE06 electron–phonon couplings with the band edges in our DFT code (160 atoms): 124 s on one H100.", "DD-r²SCAN in our DFT code: both charges' relaxations, the points of both curves, and the searches for lower electronic states (160 atoms): 206 s on one H100.", "DD-r²SCAN relaxation of the perfect supercell, and band edges in the primitive cell, in our DFT code (160 atoms): 15 s on one H100.", "HISS in our DFT code: both charges' relaxations, the points of both curves, and the searches for lower electronic states (160 atoms): 231 s on one H100.", "HISS relaxation of the perfect supercell, and band edges in the primitive cell, in our DFT code (160 atoms): 33 s on one H200.", "r²SCAN in our DFT code: both charges' relaxations, the points of both curves, and the searches for lower electronic states (160 atoms): 687 s on 32 vCPUs (Intel Xeon 6975P-C).", "r²SCAN relaxation of the perfect supercell, and band edges in the primitive cell, in our DFT code (160 atoms): 17 s on 32 vCPUs (AMD EPYC)."]}